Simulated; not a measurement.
{"formula": "CaGd2O4", "space_group": "Cmcm", "property": "Mössbauer parameters", "of": {"nucleus": "155Gd"}, "method": {"name": "r²SCAN", "program": "dft", "known_error": "In our tests its isomer shifts missed 17 measured ones by 0.02 mm/s on average, of a range of 0.7."}, "notes": ["The parameters are for atoms at rest. Velocities are for the γ ray of 86.5 keV. The coupling is eQVzz, for the ground level's tabulated quadrupole moment Q of +1270 mb (Stone, IAEA, INDC(NDS)-0833, 2021).", "The isomer shift is against a source in SmPd₃, from the density at the nucleus by a straight line that is fitted to the measured shifts of 17 sites. Thirteen of those sites are in closely related silicides, and none is in an oxide. In our tests on three metals, Vzz was 0.4 to 1.6 times the measured one.", "Spin–orbit coupling is left out, which can move the gradients at and beside Gd. In our tests it moved some heavy elements' by next to nothing, and Bi's in Bi₂Se₃ by over half.", "The gradients are those of the magnetic state, whose order, uneven filling of the orbitals or slight distortion can give a site a gradient or an asymmetry that the structure's symmetry forbids.", "The remaining notes are on the crystal's structure and ground state.", "The gap in r²SCAN is typically 20 to 30% too narrow, by our tests.", "r²SCAN can choose the wrong magnetic order, or give one to a crystal that really has none."], "caution": "The crystal's structure or ground state is in some doubt; see the notes after the results.", "structure": {"cell": {"a": 3.344, "b": 11.167, "c": 11.009}, "sites": [["Ca", "4c", 0, 0.1125, 0.25], ["Gd", "8f", 0, 0.368, 0.0753], ["O", "4a", 0, 0, 0], ["O", "4c", 0, 0.4711, 0.25], ["O", "8f", 0, 0.268, 0.6144]], "relaxed_in": "r²SCAN", "starting_structure": "a calculated one from the Materials Project"}, "values": {"sites": {"Gd": {"isomer_shift_mm_per_s": 0.46, "quadrupole_coupling_mm_per_s": -5.55, "Vzz_1e21_V_per_m2": -12.6, "asymmetry": 0.7, "Vzz_axis": "at 21° to its shortest bond (to O)"}}}, "ground_state": {"method": "r²SCAN", "program": "dft", "energy_above_hull_meV_per_atom": 92, "magnetic_order": "antiferromagnetic"}, "notes_on_the_results": {"notes": ["No hyperfine field is given, since in our tests at Eu and Gd its contact part was 3 to 8 times the whole measured field.", "The remaining notes are on the crystal's structure and ground state.", "Another structure of this formula, one from the Materials Project in space group Pnma, lies 17 meV per atom below the crystal.", "In rougher runs, whose k-points may differ, another magnetic order has nearly the lowest one's energy, and a gap in r²SCAN that is about 0.3 eV narrower."]}, "run_times": {"this_property": ["r²SCAN single point with electric field gradients (14 atoms, 192 k-points, spin-polarised): 38 s on 16 vCPUs (AMD EPYC)."]}}